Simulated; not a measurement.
{"formula": "SrScO(BO3)", "space_group": "Pnma", "property": "refractive index and optical absorption", "method": {"name": "r²SCAN by independent particles, moved to HSE06's gap, without excitons, local fields, phonons or spin–orbit coupling", "program": "dft", "known_error": "In our tests on 54 crystals with direct gaps over 1.2 eV, it missed the refractive index measured below the gap by 3% on average, while Abbe numbers were about a quarter too high, and absorption near the edge was often only half the measured."}, "notes": ["The remaining notes are on the crystal's structure and ground state.", "The gap in r²SCAN is typically 20 to 30% too narrow, by our tests."], "values": {"refractive_index_at_long_wavelengths": 1.77, "electronic_permittivity": 3.14, "refractive_index_at_589_nm": 1.79, "refractive_index_at_589_nm_by_polarisation": {"along a": 1.81, "along b": 1.79, "along c": 1.78}, "birefringence_at_long_wavelengths": 0.022, "birefringence_at_589_nm": 0.023, "abbe_number": 51, "onset_of_direct_absorption_at_1_per_μm_eV": 6.27, "onset_above_band_gap_eV": 0.33, "onset_of_direct_absorption_at_10_per_μm_eV": 6.53, "direct_absorption_at_589_nm_per_μm": 0, "efficiency_of_an_ideal_solar_cell_0.5_μm_thick_by_direct_absorption_percent": 0.0}, "structure": {"cell": {"a": 10.746, "b": 3.389, "c": 9.623}, "sites": [["Sr", "4c", 0.0913, 0.25, 0.1544], ["Sc", "4c", 0.11, 0.25, 0.5596], ["B", "4c", 0.1954, 0.25, 0.8595], ["O", "4c", -0.007, 0.25, 0.3878], ["O", "4c", 0.0704, 0.25, 0.8845], ["O", "4c", 0.2435, 0.25, 0.7264], ["O", "4c", 0.2759, 0.25, 0.9734]], "relaxed_in": "r²SCAN", "starting_structure": "a guess, made by putting other elements into a known structure and scaling its cell"}, "ground_state": {"method": "r²SCAN", "program": "dft", "energy_above_hull_meV_per_atom": 31, "magnetic_order": "none"}, "notes_on_the_results": {"notes": ["Every transition is moved up by 1.34 eV, which makes the least direct gap 5.94 eV, as in HSE06. That is also its band gap.", "The transition across r²SCAN's least direct gap, at Γ, is forbidden or nearly so: its Kane energy 2|p|²/m is under 0.01 eV. The first transition at that point whose mean Kane energy is 1 eV or more lies 1.05 eV higher.", "Direct absorption that is under 1 per μm, but can still matter in a thick piece, begins at the least direct gap of 5.94 eV.", "Some polarisation reaches 1 per μm at 6.15 eV, and at 6.46 eV all of them do, a spread of 0.30 eV. By axis, it is first reached at 6.37 eV along a, 6.46 eV along b and 6.15 eV along c.", "Up to 13 eV, the mean ε₂, smoothed, has peaks of 2.6 at 7.6 eV and 5.1 at 9.7 eV.", "The onsets share the error of HSE06's gap. In our tests on crystals other than halides to which it gave 4 to 6 eV, HSE06 missed 14 measured band gaps by 0.4 eV on average, nearly always too narrow, and 28 edges of absorption by as much, either way."]}, "run_times": {"this_property": ["HSE06 single point with band energies (28 atoms, 24 k-points, bands at 5 k-points): 27 s on 16 vCPUs (AMD EPYC).", "r²SCAN single point with independent-particle optics, 2 runs (28 atoms, 60 k-points): 46 s (1 k-point for the optics, 91 empty bands) and 14 min (118 empty bands) on 4 vCPUs (AMD EPYC).", "Together these used 66 vCPU-minutes."]}}